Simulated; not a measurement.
{"formula": "Sr3In2Sn4", "space_group": "C2/m", "property": "plasma frequency and Fermi velocity", "method": {"name": "r²SCAN", "program": "The DFT code and BoltzTraP2 26.3.1", "known_error": "In our tests on 28 metals, its plasma frequencies missed the measured ones by 13% in the median and were mostly too high, most of all in the magnets Fe and FeSn, at 1.7 and 2.6 times the measured."}, "notes": ["BoltzTraP2 interpolated the bands from 4591 irreducible k-points. The sums over the Fermi surface are at 300 K, without spin–orbit coupling. The plasma frequency is Drude's, unscreened. All electrons are taken to have one mean free path λ, which isn't calculated. Correlations that make electrons heavier are left out."], "values": {"plasma_frequency_eV": 1.58, "rms_fermi_velocity_1e5_m_per_s": 4.63, "resistivity_times_mean_free_path_1e-16_ohm_m2": 101, "lowest_plasma_frequency_eV": 0.79, "highest_plasma_frequency_eV": 2.29, "resistivity_times_mean_free_path_along_best_axis_1e-16_ohm_m2": 56.7, "resistivity_times_mean_free_path_along_worst_axis_1e-16_ohm_m2": 292}, "structure": {"cell": {"a": 13.38, "b": 4.631, "c": 9.9, "beta": 111.02}, "sites": [["Sr", "2a", 0, 0, 0], ["Sr", "4i", 0.384, 0, 0.3133], ["In", "4i", 0.2979, 0, 0.6552], ["Sn", "4i", 0.0885, 0, 0.3884], ["Sn", "4i", 0.2989, 0, 0.955]], "relaxed_in": "r²SCAN", "starting_structure": "a calculated one from the Alexandria database"}, "ground_state": {"method": "r²SCAN", "program": "dft", "energy_above_hull_meV_per_atom": 37, "magnetic_order": "none"}, "notes_on_the_results": {"notes": ["The plasma frequency is 2.29 eV at 19° from [10−1], 1.29 along b and 0.79 along [101], with a root mean square of 1.58. On their own k-mesh, these sums have 0.14 states per eV and atom at the Fermi level.", "The resistivity times λ is 56.7 × 10⁻¹⁶ Ω m² at 16° from [10−1], 116 along b and 292 at 2° from [101], with a harmonic mean of 101."]}, "run_times": {"this_property": ["r²SCAN single point with band energies, 10 runs (9 atoms, 180 k-points): from 12 s (bands at 72 k-points) to 83 s (bands at 2,296 k-points) on 16 vCPUs (AMD EPYC), summing to 5.9 min.", "BoltzTraP2, band interpolation and Boltzmann transport, 4 runs (9 atoms, 5 bands): from 2 s (72 irreducible k-points) to 11 s (1,543 irreducible k-points) on 4 vCPUs (AMD EPYC), summing to 18 s.", "BoltzTraP2, band interpolation and Boltzmann transport (9 atoms, 5 bands, 4,591 irreducible k-points): 60 s on 32 vCPUs (AMD EPYC).", "Together these used 2.1 vCPU-hours."]}}